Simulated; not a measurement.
{"formula": "UP2O7", "space_group": "P1", "property": "a calculation that gave no result", "of": {"calculation": "a slab", "settings": {"faces": 3, "most_electrons": 3000, "hybrid_electrons": 1650, "states": true, "thickness": 12, "hybrid": true}}, "method": {"name": "a slab, for the crystal as relaxed in r²SCAN+U (U = 1 eV on uranium)", "program": "dft"}, "notes": ["The remaining notes are on the crystal's structure and ground state.", "The ground state's moments on uranium are the spins alone, without the orbital moments that spin–orbit coupling brings. The real moments on uranium, and their order, may be quite different, or they may vanish.", "In our tests on UO₂, CeO₂ and CeF₃, the gap in r²SCAN+U was about 1 to 3 eV too narrow (against the measured gaps in Chen and Kaltsoyannis, J. Phys. Chem. C 126, 11426, 2022; Lukens et al., Chemical Science, 2023; and Itoh et al., Journal of Luminescence, 2009).", "With spin–orbit coupling a gap in r²SCAN+U is usually too narrow, so it needn't be nearer the real one than the gap without.", "r²SCAN+U can choose the wrong magnetic order, or give one to a crystal that really has none."], "caution": "The crystal's structure or ground state is in some doubt; see the notes after the results.", "structure": {"cell": {"a": 8.863, "b": 8.692, "c": 8.685, "alpha": 89.96, "beta": 90.4, "gamma": 89.57}, "sites": [["U", "1a", 0, 0, 0], ["U", "1a", -0.033, 0.4707, 0.4957], ["U", "1a", 0.4682, 0.501, 0.9972], ["U", "1a", 0.5059, 0.9711, 0.5011], ["P", "1a", 0.0699, 0.5909, 0.0978], ["P", "1a", 0.1035, 0.0765, 0.4052], ["P", "1a", 0.3685, 0.5788, 0.5913], ["P", "1a", 0.3967, 0.0929, 0.8991], ["P", "1a", 0.6006, 0.8953, 0.0961], ["P", "1a", 0.5701, 0.3775, 0.3966], ["P", "1a", 0.8691, 0.3958, 0.8994], ["P", "1a", 0.9017, 0.8773, 0.6007], ["O", "1a", -0.0276, 0.5352, 0.9537], ["O", "1a", 0.0037, 0.5242, 0.2436], ["O", "1a", 0.0788, 0.078, 0.2326], ["O", "1a", 0.0578, 0.7647, 0.0905], ["O", "1a", 0.0455, 0.223, 0.4795], ["O", "1a", 0.2361, 0.0402, 0.9235], ["O", "1a", 0.2066, 0.5446, 0.5458], ["O", "1a", 0.2299, 0.5351, 0.072], ["O", "1a", 0.2661, 0.0413, 0.449], ["O", "1a", 0.4274, 0.7242, 0.5169], ["O", "1a", 0.4085, 0.2664, 0.9084], ["O", "1a", 0.3915, 0.5811, 0.7642], ["O", "1a", 0.464, 0.0264, 0.7533], ["O", "1a", 0.4923, 0.0334, 0.0441], ["O", "1a", 0.4672, 0.4357, 0.5348], ["O", "1a", 0.5432, 0.7478, 0.0246], ["O", "1a", 0.5012, 0.432, 0.2459], ["O", "1a", 0.5682, 0.2041, 0.4135], ["O", "1a", 0.5878, 0.8932, 0.2699], ["O", "1a", 0.7468, 0.9486, 0.5766], ["O", "1a", 0.709, 0.4364, 0.9457], ["O", "1a", 0.7581, 0.9359, 0.0431], ["O", "1a", 0.7264, 0.4425, 0.4215], ["O", "1a", 0.8882, 0.392, 0.7264], ["O", "1a", 0.9261, 0.249, 0.9746], ["O", "1a", 0.9712, 0.9256, 0.7528], ["O", "1a", 0.8995, 0.7044, 0.5802], ["O", "1a", 1.0066, -0.0653, 0.4644]], "relaxed_in": "r²SCAN+U (U = 1 eV on uranium)", "starting_structure": "a calculated one from the Materials Project"}, "ground_state": {"method": "r²SCAN+U", "program": "dft", "energy_above_hull_meV_per_atom": 12, "magnetic_order": "ferromagnetic", "kind_of_order_is_decided_in_this_method": false}, "notes_on_the_results": {"notes": ["It was stopped before it finished.", "The remaining notes are on the crystal's structure and ground state.", "The crystal's relaxation moved far from the starting structure.", "The crystal lies 12 meV per atom above another structure of this formula, one from the Materials Project in space group Pna2_1.", "The magnetic order is undecided, since the lowest states are too close to rank with confidence.", "The gap depends on the order: in r²SCAN+U and on the same k-points, another state, with opposed spins and no net moment, has a gap that is 0.07 eV wider.", "The ground state's band edges weren't searched for again with spin–orbit coupling, so its gap with that may be too wide."]}, "run_times": {"this_calculation": ["The learned potential PET-OMat, first guess at the structure, which DFT may not use (40 atoms): 21 s on 4 vCPUs (AMD EPYC).", "The learned potential PET-OMat, screening and relaxations of candidate slabs, 4 runs: from 4.4 min (at most 96 atoms, 1 face) to 16 min (at most 200 atoms, 3 faces) on 16 vCPUs, summing to 34 min.", "HSE06 single point with band energies, with its SCF unconverged, 3 runs (40 atoms, 16 k-points, bands at 1 k-point, spin-polarised): 2.9 to 6.8 min each on 32 vCPUs, summing to 16 min.", "r²SCAN+U single point, with its SCF unconverged, 6 runs (120 atoms, 9 k-points, spin-polarised, cell with vacuum): 25 min to 1.7 h each on 32 vCPUs, summing to 4.5 h.", "r²SCAN+U single point, 7 runs (spin-polarised): from 86 s (40 atoms, 3×3×3 k-mesh) to 9.7 min (80 atoms, 9 k-points, cell with vacuum) on 16 vCPUs (AMD EPYC), summing to 38 min.", "r²SCAN+U single point, 9 runs (120 atoms, 9 k-points, spin-polarised, cell with vacuum): 11 to 83 min each on 32 vCPUs, summing to 5.7 h.", "r²SCAN+U single point with band energies (40 atoms, 16 k-points, bands at 1 k-point, spin-polarised): 1.8 min on 16 vCPUs (AMD EPYC).", "r²SCAN+U single point with band energies, 3 runs (120 atoms, 9 k-points, bands at 20 k-points, spin-polarised, cell with vacuum): 43 to 48 min each on 32 vCPUs (Intel Xeon), summing to 2.3 h.", "HSE06 single point with band energies (40 atoms, 16 k-points, bands at 1 k-point, spin-polarised): 52 min on 32 vCPUs (Intel Xeon).", "r²SCAN+U single point, out of memory, 2 runs (120 atoms, 9 k-points, spin-polarised, cell with vacuum): 7 to 8 s each on 32 vCPUs (AMD EPYC).", "r²SCAN+U relaxation in a fixed cell, with its SCF unconverged, 5 runs (80 atoms, 4 k-points, spin-polarised, cell with vacuum): 10 to 19 min each on 16 vCPUs (AMD EPYC), summing to 71 min.", "r²SCAN+U relaxation in a fixed cell, 4 runs (spin-polarised): from 11 min (40 atoms, 3×3×3 k-mesh, 8 steps) to 1.8 h (120 atoms, 4 k-points, cell with vacuum, 9 steps) on 16 vCPUs (AMD EPYC), summing to 2.4 h.", "r²SCAN+U relaxation in a fixed cell, 8 runs (4 k-points, spin-polarised, cell with vacuum): from 48 min (80 atoms, 7 steps) to 2.8 h (80 atoms, 26 steps) on 32 vCPUs, summing to 12 h.", "PBEsol+U single point, 2 runs (40 atoms, 4 k-points, spin-polarised): 35 s to 4.3 min each on 4 vCPUs (AMD EPYC).", "PBEsol+U search for the lowest filling of the orbitals (40 atoms, 4 k-points, spin-polarised, light settings): 5.2 min on 4 vCPUs (AMD EPYC).", "Together these used 899 vCPU-hours."]}}